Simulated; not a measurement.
{"formula": "Sr5(PO4)3F", "space_group": "P6_3/m", "property": "lattice thermal conductivity", "of": {"temperature_K": 300}, "method": {"name": "the phonons' Boltzmann equation with three-phonon, four-phonon and isotope scattering, and wave-like tunnelling between branches, on forces from r²SCAN", "program": "The DFT code, phono3py 4.13 and FourPhonon 1.3, with our own scripts for the force constants", "known_error": "In our test of r²SCAN near 300 K on 7 crystals with such strongly damped phonons, it was typically a factor of 1.4 from the measured value, and mostly too low."}, "notes": ["The conductivity is a mean over directions, for the perfect lattice as it is at 0 K, whether or not that survives to this temperature.", "The force constants were fitted to the forces in 34 randomly displaced supercells, with Born charges found by perturbation theory with r²SCAN.", "The strongest bonds set the cubic forces' share, which says little of a loosely held atom.", "The carriers' medians are weighted by the heat that each mode carries, and that of the free path needn't be the product of the other two. These medians follow whichever modes still carry the heat, so more scattering can raise them.", "Branches are counted from the lowest at each wavevector.", "The phonons' mesh has 125 wavevectors, and a listed mode's share of the heat is that of all its equivalent wavevectors together. The modes nearest Γ also stand for the longer waves that the mesh misses, so their shares, and those of the lowest frequencies, depend on the mesh. The four-phonon rates are sampled at random, so the lifetime and share of a mode that is scattered mostly that way can be far off.", "Tunnelling between branches is in the conductivity, and is left out of the shares of the heat and of the medians.", "The grains' walls are taken to scatter every phonon. The values by axis within one grain have the bulk crystal's tunnelling.", "An element's sites are numbered in the order in which the structure lists them.", "Wavevectors q are in the reciprocal axes of the conventional cell.", "The remaining notes are on the crystal's structure and ground state.", "The gap in r²SCAN is typically 20 to 30% too narrow, by our tests."], "caution": "Some of these results are doubtful; see the notes after them.", "values": {"conductivity_W_per_m_K": 1.4, "conductivity_by_axis_W_per_m_K": {"a": 1.3, "b": 1.3, "c": 1.4}, "isotopically_pure_conductivity_W_per_m_K": 1.4, "conductivity_in_100_nm_grains_W_per_m_K": 1.2, "conductivity_by_axis_within_one_100_nm_grain_W_per_m_K": {"a": 1.1, "b": 1.1, "c": 1.2}, "frequency_below_which_heat_is_carried_in_100_nm_grains_cm-1": {"50%": 47, "90%": 172}, "percent_of_heat_by_the_lowest_three_branches_in_100_nm_grains": 63, "lattice_thermal_diffusivity_mm2_per_s": 0.65, "isochoric_heat_capacity_MJ_per_m3_K": 2.09, "heat_carriers": {"median_free_path_nm": 19, "median_speed_km_per_s": 3.0, "median_lifetime_ps": 6.4, "percent_of_heat_capacity_that_carries_half_the_heat": 0.37}, "frequency_below_which_heat_is_carried_cm-1": {"50%": 44, "90%": 143}, "percent_of_heat_by_frequency_cm-1": {"0 to 25": 5, "25 to 50": 55, "50 to 75": 14, "75 to 100": 6, "100 to 125": 6, "125 to 150": 4, "150 to 175": 2, "175 to 200": 2, "200 to 225": 1, "over 225": 5}, "percent_of_heat_by_branch": {"1": 17, "2": 36, "3": 17, "4": 1, "5": 3, "6": 0, "7 to 126": 25}, "modes_that_carry_the_most_heat": [{"branch": 2, "at": "q = (1/5, 0, 0)", "equivalent_wavevectors": 6, "frequency_cm-1": 25, "speed_km_per_s": 3.1, "lifetime_ps": 27, "percent_of_heat": 15.8}, {"branch": 3, "at": "q = (1/5, 0, 0)", "equivalent_wavevectors": 6, "frequency_cm-1": 45, "speed_km_per_s": 5.5, "lifetime_ps": 6.7, "percent_of_heat": 12.4}, {"branch": 2, "at": "q = (1/5, 0, 1/5)", "equivalent_wavevectors": 12, "frequency_cm-1": 40, "speed_km_per_s": 3.1, "lifetime_ps": 6.3, "percent_of_heat": 7.5}, {"branch": 1, "at": "q = (1/5, 0, 1/5)", "equivalent_wavevectors": 12, "frequency_cm-1": 37, "speed_km_per_s": 2.8, "lifetime_ps": 6.4, "percent_of_heat": 6.2}, {"branch": 1, "at": "q = (1/5, 0, 0)", "equivalent_wavevectors": 6, "frequency_cm-1": 24, "speed_km_per_s": 2.9, "lifetime_ps": 10, "percent_of_heat": 5.3}, {"branch": 3, "at": "q = (0, 0, 1/5)", "equivalent_wavevectors": 2, "frequency_cm-1": 55, "speed_km_per_s": 5.3, "lifetime_ps": 4.6, "percent_of_heat": 3.6}, {"branch": 1, "at": "q = (0, 0, 1/5)", "equivalent_wavevectors": 2, "frequency_cm-1": 28, "speed_km_per_s": 3.0, "lifetime_ps": 15, "percent_of_heat": 3.5}, {"branch": 2, "at": "q = (0, 0, 1/5)", "equivalent_wavevectors": 2, "frequency_cm-1": 28, "speed_km_per_s": 3.0, "lifetime_ps": 15, "percent_of_heat": 3.5}], "heat_capacity_weighted_anharmonic_linewidth_percent_of_frequency": 5.1, "cubic_forces_at_classical_thermal_displacements_percent_of_harmonic": 14, "four_phonon_percent_of_heat_carrying_phonons_scattering": 19, "tunnelling_percent_of_conductivity": 35}, "measured": ["Measured: thermal conductivity 2 W/(m K) (undoped).", "Measured: thermal conductivity 2 W/(m K) (single crystal)."], "structure": {"cell": {"a": 9.725, "c": 7.299}, "sites": [["Sr", "4f", "1/3", "2/3", -0.0003], ["Sr", "6h", 0.0143, 0.2545, 0.25], ["P", "6h", 0.4001, 0.3679, 0.25], ["O", "6h", 0.1494, 0.6688, 0.25], ["O", "6h", 0.5362, 0.1197, 0.25], ["O", "12i", 0.0845, 0.3448, 0.5789], ["F", "2a", 0, 0, 0.25]], "relaxed_in": "r²SCAN", "starting_structure": "a measured one from the Crystallography Open Database"}, "ground_state": {"method": "r²SCAN", "program": "dft", "energy_above_hull_meV_per_atom": 0, "magnetic_order": "none"}, "notes_on_the_results": {"notes": ["The conductivity would be 19% higher without four-phonon scattering, and unchanged in the relaxation-time approximation.", "Our own correction for the longest sound waves, which phono3py's mesh samples poorly, gives 15% of the conductivity.", "Tunnelling isn't calculated again for the mean values without four-phonon scattering, with one isotope of each element and in grains, but is held at 0.48 W/(m K).", "By the fitted force constants, the lowest optical mode at Γ is 58 cm⁻¹, with 57% of its kinetic energy on Sr (44% on Sr1 and 13% on Sr2) and 39% on O (24% on O3); and the lowest mode of the waves that double the cell, at M, is 44 cm⁻¹, with 45% of its kinetic energy on F, 28% on O (22% on O3) and 24% on Sr (14% on Sr2 and 10% on Sr1).", "At 300 K its phonons are strongly damped. Heat then also shifts their frequencies, which is left out, and can change the value by a third or more.", "A separate calculation of its harmonic spectrum, by frozen waves, found no imaginary mode at its own wavevectors."]}, "run_times": {"this_property": ["Drawing of randomly displaced supercells: 4 s on 4 vCPUs (Intel Xeon).", "r²SCAN single point, 38 runs: from 12 s (126 atoms, 2 k-points) to 35 s (210 atoms, 2 k-points) on 16 vCPUs (AMD EPYC), summing to 14 min.", "r²SCAN DFPT permittivity and Born charges with their ground state (42 atoms, 36 k-points, further k-points of its own for the field's response): 37 s on 16 vCPUs (AMD EPYC).", "phono3py and FourPhonon, phonon Boltzmann transport with three-phonon scattering and randomly sampled four-phonon processes, after a fit of force constants to given forces (42 atoms, 125 three-phonon q-points): 5.1 min on 16 vCPUs (Intel Xeon).", "Together these used 5.2 vCPU-hours."]}}